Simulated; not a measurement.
{"title": "F₂ breaking the Si–Si back bond of (*Si)₃SiBr, on Si(111), with one Br on each top Si atom", "sort": "cleavage of a back bond", "process": "chemical etching, by neutral molecules or atoms in a vacuum, with no ions, light or solvent", "equation": "(*Si)₃SiBr + F₂(g) → (*Si)₂SiBrF + *SiF", "notation": "A star marks an atom that is bound to the rest of the solid, a dot a dangling bond, and (g) one molecule or atom in the gas.", "surface": "Si(111), with one Br on each top Si atom. It was made from the H-ended face, with Br in place of each H.", "molecules": ["F₂, fluorine"], "series": [{"series": "A molecule breaks one of a surface atom's bonds (the proton's relay: none; the surface: Si(111), with one Br on each top Si atom; the site: 1; the bond: to *Si (a back bond); the atom's end groups: Br; the atom's bonds to the solid: 3)", "what_changes": "the etchant", "here": "F₂"}, {"series": "A molecule breaks one of a surface atom's bonds (the etchant: F₂; the proton's relay: none; the atom's end groups: Br; the atom's bonds to the solid: 3; the kind of bond: one to the solid)", "what_changes": "the surface and its site", "here": "Si(111), with one Br on each top Si atom; site 1; (*Si)₃SiBr; bond to *Si (a back bond)"}, {"series": "A molecule breaks one of a surface atom's bonds (the etchant: F₂; the proton's relay: none; the surface: Si(111), with one Br on each top Si atom; the site: 1; the atom's end groups at first: Br; the kind of bond: one to the solid; the earlier steps' gas: Br₂)", "what_changes": "the number of earlier steps on that atom", "here": "0, (*Si)₃SiBr, bond to *Si (a back bond)"}], "method": {"slab": "The slab was cut from the bulk crystal, with 3 bilayers and an H-capped back. The lowest bilayer and its H are held. For this record DFT relaxed all but the 27 held atoms of the slab's 72 (Si₅₄H₉Br₉), in a periodic cell of 11.53 by 11.53 Å at 120° (1.15 nm²) that is 27.5 Å high. The cell's sides and the held atoms' places were set beforehand, with our DFT code, another plane-wave PAW code.", "dft": "Plane-wave PAW DFT in VASP 6.6.1, with a cutoff of 500 eV, a 2×2 mesh of k-points shifted from Γ by 0.5 and 0.5 of a step, Gaussian smearing of 0.01 eV and a dipole correction. Each gas is one molecule in a box, at the same cutoff. The PAW datasets are VASP's Br_GW, F_GW_new, H_GW and Si, whose projectors are applied in real space on slabs. Structures were converged on r²SCAN+rVV10's own forces, to 0.03 eV/Å unless a doubt says otherwise, by our optimiser, in which a learned potential only chooses the next point. Each energy is then a single point from a fresh start, with its total moment held at a whole number. Where a closed shell on a slab had orbitals that polarise easily, or a narrow gap, a start with opposed moments was tried too, and a triplet if that won, if the gap was narrow or, in r²SCAN+rVV10, if one atom had filled and empty levels close together. A molecule with a small gap was tried at other total moments. Other methods began from r²SCAN+rVV10's moments, and on a slab kept an open shell's total. The lowest state is given, and that search can miss a lower one. The values in HSE06-D3(BJ), rev-vdW-DF2 and RPBE are such single points on r²SCAN+rVV10's structures, and not those methods' own minima or saddles. RPBE has no dispersion term, so can put a state that dispersion binds, as it does a large adsorbed molecule, far too high. The values on a finer k-mesh are single points on the same structures. Short launches in RPBE start each run, seed its spins, and print the charges of r²SCAN+rVV10's orbitals, which they then hold still. Their energies and forces, of which VASP can warn, aren't used. HSE06's exact exchange is on VASP's coarser grid (PRECFOCK = Fast), which by an estimate puts about 1% of such cases off by 0.02 to 0.05 eV, or over 10% of a small value.", "search": "Paths were searched with the potential PET-MAD (PET-MAD-S 1.6, learned from r²SCAN without spin), with D3(BJ) added. From 3 choices of reacting atoms it relaxed 106 poses with the bonds half made, tried to climb from 16 of them to saddles, and drove the bonds from 26 other starts, and found 9 paths, repeats included. One of the lowest paths was then tried in DFT. A path, or another reaction altogether, may exist. Beside those counts, a second search from 31 new starts, with another learned potential, offered DFT no further path. Paths that begin after some other reaction were refused. That was so for 9 of the first search's tries, so another reaction may come first. Products with no other broken bond were also sought from every side of the bond. A further try sought open lines along which to lead the etchant to the bond, but none looked promising in PET-MAD, so DFT followed none.", "zero_point_terms": "They are harmonic, from the vibrations of 10 atoms at and around the reacting bonds, with all the others held. DFT's are from central differences of 0.03 Å, which soften the turning of an X–H, so that a free H₂'s or HF's reads up to about 200i cm⁻¹. "}, "known_errors": ["Where 17 saddles from the same search were set against experiments, mostly for small molecules on silicon and metals, r²SCAN+rVV10's energy from the gas was off by 0.38 eV on average (70% of their mean size), and too low in 16. Against seven measured activation energies of eliminations from silanes, halodisilanes and germanes in the gas, r²SCAN+rVV10 with zero-point terms was off by 0.18 eV on average (8%), and missed our mark on the changes between like reactions (0.28 eV off, or about 100% of their mean size). On those molecules ωB97M-V (7%) and CCSD(T) (5%) met our marks. The highest step of one atom's removal didn't predict the measured activation energies of eight whole etches of Si and SiO₂, and missed our mark. Three of those, all by halogens or their atoms, had a stage for which no path to a stable product was found, and the other five were off by 0.8 eV on average (about 80%). These checks, and any counts of repeated searches, are from calculations in our DFT code, another code. The quickest 26 of 28 steps that were searched afresh in both codes had the same sort of outcome, though in one a search found only a part of the path. Their r²SCAN+rVV10 barriers and other energies differed by a mean 0.018 eV (under 2%), and by at most 0.05 eV but for two reaction energies (0.13 and 0.28 eV), whose searches probably found different products. The other 2 weren't compared.", "In a random 44 steps with a whole barrier, a harder search from another seed moved that by a mean 0.04 eV (3%), and lowered no highest saddle by over 0.05 eV, but in two it found only a barrier 0.3 or 0.5 eV (5 or 48%) higher. Of eight with a partial or stray path, it lowered one by 1.05 eV (75% of those barriers' mean). Of 11 with no barrier, it gave a saddle in one. ", "Energies are electronic ones, extrapolated to no smearing, with no zero-point, thermal or entropy terms and no spin–orbit coupling. They hold for this slab and coverage, and the slab's size wasn't varied for this case."], "doubts": ["In this step both of the molecule's halves form new bonds. A step in which one atom is taken and the rest escapes as a radical wasn't searched, and may be easier."], "reacting_bonds": {"mechanism_searched": "The reacting Si atom gains F, and the Si atom from which it parts gains F.", "where_the_product's_search_began": "directly", "bonds_to_form": ["Si46–F73", "Si37–F74"], "bonds_to_break": ["F73–F74", "Si46–Si37"]}, "outcome": "No path for this step was found, so the barrier is unknown. The search ended thus: “The etchant had already reacted where the path began.” The product is the lowest that a separate search with the potential found, relaxed by DFT.", "values": [{"quantity": "barrier", "definition": "No path was found.", "eV": null}, {"quantity": "adsorption energy", "definition": "The energy of the adsorbed complex less that of the reactants apart. It's negative where the gas binds, before it reacts. Only places near the reacting sites were searched.", "eV": {"r²SCAN+rVV10": -0.15, "HSE06-D3(BJ)": 0.03, "rev-vdW-DF2": -0.2, "RPBE": 0.0, "r²SCAN+rVV10 on a finer k-mesh": -0.15}, "agreement": "The slab's 3 methods with dispersion lie on both sides of zero, and span 0.23 eV, or 153% of r²SCAN+rVV10's value.", "zero_point_term_to_add_eV": {"r²SCAN+rVV10": 0.0}}, {"quantity": "reaction energy", "definition": "The energy of the surface after the step less that of the reactants apart. It's negative where the step releases energy. In the surface after the step F74 lies 2.0 Å under Si46, where it may not get directly from the gas.", "eV": {"r²SCAN+rVV10": -5.83, "HSE06-D3(BJ)": -5.48, "rev-vdW-DF2": -5.51, "RPBE": -4.6, "r²SCAN+rVV10 on a finer k-mesh": -5.83}, "agreement": "The slab's 3 methods with dispersion agree on the sign, and span 0.35 eV, or 6% of r²SCAN+rVV10's value. RPBE, without dispersion, has the same sign as r²SCAN+rVV10.", "zero_point_term_to_add_eV": {"r²SCAN+rVV10": 0.08}}], "states": {"about": "All of these are r²SCAN+rVV10's, unless a key names another method. An atom's number is its place in the cell, and a bonded neighbour is any atom within about 1.3 times the sum of the covalent radii, which at a saddle can be a mere contact. Energies count from the surface before the step, with any arriving gas far away. A slab's gap and edges are those of the whole thin slab at its k-points, surface states and underside included, so they aren't the material's own. Those points omit Γ, so they can overstate even the slab's gap, and serve only to compare states. Where a molecule has no bound empty level, its LUMO is a state of its box. The dipole is the whole cell's, and is positive where its positive end is on top. Bader's charges are left out where their basins were doubtful, and on a slab with covalent bonds between like atoms, where their signs can mislead. Hirshfeld's are on another scale, and are usually several times smaller. ", "in_order": [{"state": "the surface before the step", "is": "a minimum", "lengths_Å": {"Si46–Si37": 2.35}, "bonded_neighbours_Å": {"Si37": "Si50 2.35, Si46 2.35, Si49 2.35, Si31 2.35", "Si46": "Br64 2.22, Si37 2.35, Si45 2.35, Si43 2.35"}, "hirshfeld_charges_e": {"Si37": -0.02, "Si46": 0.07}, "gap_eV": {"r²SCAN+rVV10": 1.28, "HSE06-D3(BJ)": 1.71}, "band_edges_from_the_vacuum_eV": {"r²SCAN+rVV10": {"highest_filled": -5.68, "lowest_empty": -4.4}, "HSE06-D3(BJ)": {"highest_filled": -6.01, "lowest_empty": -4.29}}, "dipole_e_Å": -0.48}, {"state": "the arriving gas", "is": "a molecule of F₂", "lengths_Å": {"F73–F74": 1.4}, "bonded_neighbours_Å": {"F73": "F74 1.40", "F74": "F73 1.40"}, "hirshfeld_charges_e": {"F73": 0.0, "F74": 0.0}, "homo_lumo_gap_eV": {"r²SCAN+rVV10": 4.66, "HSE06-D3(BJ)": 7.13}}, {"state": "the adsorbed complex", "is": "a minimum off the path, the lowest that was found with the gas whole, which may lie at another site", "energy_eV": -0.15, "lengths_Å": {"F73–F74": 1.45, "F73–Br72": 2.64, "F73–Br64": 3.26}, "bonded_neighbours_Å": {"Br64": "Si46 2.22", "Br72": "Si54 2.24", "F73": "F74 1.45", "F74": "F73 1.45"}, "hirshfeld_charges_e": {"Br64": -0.05, "Br72": -0.03, "F73": -0.03, "F74": -0.04}, "gap_eV": {"r²SCAN+rVV10": 0.55, "HSE06-D3(BJ)": 1.48}, "dipole_e_Å": -0.66}, {"state": "the surface after the step", "is": "a minimum", "energy_eV": -5.83, "lengths_Å": {"Si46–F73": 1.62, "Si37–F74": 1.67, "F73–F74": 2.32, "Si46–Si37": 3.38}, "bonded_neighbours_Å": {"Si37": "F74 1.67, Si31 2.30, Si49 2.33, Si50 2.33", "Si46": "F73 1.62, Br64 2.22, Si43 2.39, Si45 2.39", "F73": "Si46 1.62", "F74": "Si37 1.67"}, "hirshfeld_charges_e": {"Si37": 0.13, "Si46": 0.23, "F73": -0.16, "F74": -0.13}, "gap_eV": {"r²SCAN+rVV10": 1.45, "HSE06-D3(BJ)": 1.89}, "band_edges_from_the_vacuum_eV": {"r²SCAN+rVV10": {"highest_filled": -5.79, "lowest_empty": -4.34}, "HSE06-D3(BJ)": {"highest_filled": -6.11, "lowest_empty": -4.23}}, "dipole_e_Å": -0.49}]}, "structures": {"about": "Positions in Å of the reacting groups and the atoms that hold them, with the vacuum along +z. The minima and saddles are r²SCAN+rVV10's. The slab is periodic in its plane, so two bonded atoms may be printed a cell apart.", "the surface before the step": "Si31 5.77 5.55 11.41; Si37 5.77 5.55 13.77; Si43 1.93 5.55 13.76; Si45 3.85 2.22 13.76; Si46 3.85 4.44 14.53; Si49 7.69 4.44 14.53; Si50 5.77 7.77 14.53; Br64 3.85 4.43 16.76", "the surface after the step": "Si31 5.91 5.63 11.20; Si37 5.88 5.61 13.50; Si43 1.79 5.46 13.95; Si45 3.70 2.15 13.95; Si46 3.35 4.16 15.21; Si49 7.59 4.38 14.50; Si50 5.67 7.71 14.50; Br64 2.87 3.87 17.35; F73 4.73 4.95 15.54; F74 4.45 4.78 13.25"}, "run_times": ["r²SCAN+rVV10 relaxation in VASP, with the learned potential PET-MAD choosing the steps (72 atoms): 594 s on 16 vCPUs (AMD EPYC).", "r²SCAN+rVV10 single point in VASP, after a rough start in RPBE, 25 runs (72 to 74 atoms): 286 to 8,686 s each on 32 vCPUs (AMD EPYC, Intel Xeon).", "search for the step's paths with the learned potential PET-MAD and D3(BJ), 3 runs (74 atoms): 1,385 to 4,392 s each on 16 vCPUs (AMD EPYC, Intel Xeon).", "starts for a second search with the learned potential PET-MAD and D3(BJ), 3 runs (74 atoms): 114 to 147 s each on 8 vCPUs (AMD EPYC, Intel Xeon).", "searches for saddles and their ends with a learned potential, and not DFT, 3 runs (74 atoms): 67 to 243 s each on one shared H100.", "r²SCAN+rVV10 relaxation in VASP, with the learned potential PET-MAD choosing the steps, 9 runs (72 to 74 atoms): 372 to 1,471 s each on 32 vCPUs (AMD EPYC, Intel Xeon).", "r²SCAN+rVV10 relaxation of a molecule in VASP, with the learned potential PET-MAD choosing the steps (2 atoms): 123 s on 8 vCPUs (AMD EPYC).", "r²SCAN+rVV10 single point of a molecule in VASP, after a rough start in RPBE, 2 runs (2 atoms): 45 to 95 s each on 8 vCPUs (AMD EPYC).", "r²SCAN+rVV10 search for saddles and their ends in VASP, with the learned potential PET-MAD choosing the steps, 3 runs (74 atoms): 16,502 to 28,248 s each on 32 vCPUs (AMD EPYC, Intel Xeon).", "search for the lowest product with the learned potential PET-MAD and D3(BJ) (74 atoms): 214 s on 16 vCPUs (AMD EPYC).", "rev-vdW-DF2 single point of a molecule in VASP, after a rough start in RPBE (2 atoms): 82 s on 8 vCPUs (AMD EPYC).", "RPBE single point of a molecule in VASP, after a rough start in RPBE (2 atoms): 48 s on 8 vCPUs (AMD EPYC).", "HSE06-D3(BJ) single point of a molecule in VASP, after a rough start in RPBE (2 atoms): 30 s on 8 vCPUs (AMD EPYC).", "rev-vdW-DF2 single point in VASP, after a rough start in RPBE, 9 runs (72 to 74 atoms): 190 to 2,346 s each on 16 vCPUs (AMD EPYC, Intel Xeon).", "RPBE single point in VASP, after a rough start in RPBE, 9 runs (72 to 74 atoms): 136 to 2,931 s each on 16 vCPUs (AMD EPYC, Intel Xeon).", "HSE06-D3(BJ) single point in VASP, after a rough start in RPBE, 9 runs (72 to 74 atoms): 1,082 to 33,135 s each on 32 vCPUs (AMD EPYC, Intel Xeon).", "r²SCAN+rVV10 force constants by finite differences in VASP, 10 runs (72 to 74 atoms): 3,415 to 6,189 s each on 32 vCPUs (AMD EPYC, Intel Xeon).", "r²SCAN+rVV10 force constants by finite differences in VASP (2 atoms): 323 s on 8 vCPUs (AMD EPYC).", "search for open lines to the bond with the learned potential PET-MAD and D3(BJ) (74 atoms): 288 s on 16 vCPUs (AMD EPYC).", "search for an intact product with the learned potential PET-MAD and D3(BJ) (74 atoms): 288 s on 16 vCPUs (AMD EPYC)."]}